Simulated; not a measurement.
{"formula": "Mo5Si3", "space_group": "I4/mcm", "property": "relaxed structure and ground state", "method": {"name": "r²SCAN-L", "program": "VASP 6.6.1", "in_general": "The crystal is relaxed with density functional theory in VASP, a plane-wave PAW code, using r²SCAN-L, a meta-GGA functional that takes the density's Laplacian in place of the orbitals' kinetic energy, with spin. DFT starts from a learned potential's guess (PET-MAD or PET-OMat) where that lies near the starting structure, and from the starting structure too where the guess goes far. A few collinear magnetic orders are tried wherever a moment survives, and the relaxation keeps the starting symmetry unless such an order lowers it. All this is at 0 K, for perfectly ordered crystals, without zero-point energy, spin–orbit coupling, a Hubbard U or long-range dispersion forces. VASP gives the energies, forces and stresses, and our own optimiser moves the atoms and the cell, with the stress corrected for the finite cutoff. With moments it converges badly in VASP at these settings. In our tests on 16 small magnets a tenth of its runs failed, and only four crystals had a result after four or more hours on 16 CPUs. Four elements that it doesn't take here converged in it to energies that seem too low by over 0.1 eV per atom, and a compound could do the same.", "caveats": ["In our tests this functional took one or more elements, which it isn't run on, to energies that seem too low by over 0.1 eV per atom. A compound could do the same."]}, "structure": {"cell": {"a": 9.662, "c": 4.905}, "sites": [["Mo", "4b", 0, 0.5, 0.25], ["Mo", "16k", 0.0769, 0.224, 0], ["Si", "4a", 0, 0, 0.25], ["Si", "8h", 0.167, 0.667, 0]], "relaxed_in": "r²SCAN-L", "starting_structure": "a measured one from the Crystallography Open Database", "before_relaxation": {"space_group": "I4/mcm", "cell": {"a": 9.62, "c": 4.9}, "sites": [["Mo", "4b", 0, 0.5, 0.25], ["Mo", "16k", 0.074, 0.223, 0], ["Si", "4a", 0, 0, 0.25], ["Si", "8h", 0.17, 0.67, 0]]}}, "values": {"volume_Å3_per_atom": 14.31, "density_g_per_cm3": 8.18, "formation_energy_eV_per_atom": -0.334, "band_gap_eV": 0.0, "magnetic_order": "none"}, "measured": ["Measured at an unlisted temperature: a = 9.620 Å and c = 4.900 Å (Acta Chemica Scandinavica 9, 1107, 1955; COD 1537674). The relaxed volume is 1.0% larger. In the measured cell, the relaxed fractional coordinates put every atom within 0.05 Å of its measured place."], "notes_on_the_results": {"notes": ["Relaxed Mo₅Si₃: space group I4/mcm, 16 atoms in the primitive cell, 14.31 Å³ per atom, 8.18 g/cm³", "Neighbours: Mo1 has 10 Mo (2 at 2.45 and 8 at 3.03 Å) and 4 Si at 2.59 Å. Mo2 has 6 Si at 2.53 to 2.81 Å and 9 Mo at 2.72 to 3.24 Å. Si1 has 2 Si at 2.45 Å and 8 Mo at 2.60 Å. Si2 has 10 Mo at 2.53 to 2.81 Å.", "Formation energy: −0.334 eV per atom, from bcc Mo (space group Im-3m) and Si (space group Fd-3m).", "Magnetism: no moments. No lower state came from starting with parallel spins.", "Band gap (r²SCAN-L): none, so it is a metal. The density of states at the Fermi level, averaged over about 0.1 eV, is 0.54 per eV per atom."]}, "run_times": {"this_calculation": ["The learned potential PET-MAD, first guess at the structure, which DFT may not use (16 atoms): 11 s on 4 vCPUs (AMD EPYC).", "VASP, r²SCAN-L single point, 2 runs (16 atoms, light settings): 4.6 min (24 k-points, spin-polarised) and 4.7 min (160 k-points) on 4 vCPUs (Intel Xeon).", "VASP, r²SCAN-L single point, 2 runs (16 atoms): 3.8 min (192 k-points) and 6.8 min (160 k-points, spin-polarised, light settings) on 16 vCPUs.", "The learned potential PET-OMat, finite-difference Hessian to precondition DFT's relaxation, 2 runs (16 atoms): 10 to 11 s each on 4 vCPUs (AMD EPYC).", "VASP, r²SCAN-L relaxation, 2 runs (16 atoms): 5.2 min (192 k-points, 3 steps) and 8.5 min (81 k-points, 4 steps) on 16 vCPUs.", "VASP, r²SCAN-L single point with band energies (16 atoms, 192 k-points, bands at 82 k-points): 5.0 min on 16 vCPUs (Intel Xeon).", "Together these used 8.4 vCPU-hours."]}}